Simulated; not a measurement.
{"formula": "AgSbS2", "space_group": "P2/c", "property": "relaxed structure and formation energy", "method": {"name": "r²SCAN", "program": "dft", "known_error": "On compounds other than oxides and halides in our tests, it missed measured formation enthalpies by 0.06 eV per atom and volumes by 1.6% on average. Its competing phases and elements may have used any of our builds. Put on one zero, their energies agreed within 0.13 meV per atom in nine of ten, but about one magnetic run in fifty ended in another state."}, "notes": ["A learned potential took the relaxation's first steps, and DFT finished it. No distortion of lower symmetry was looked for, except any that an order of spins or orbitals brings, so the crystal may be unstable against one.", "The values with spin–orbit coupling rest on a further run, with no atom moved. All the others leave it out.", "The hull is built from a list of measured and predicted phases of these elements, in the same method. Most of those were relaxed by a learned potential and then loosely by DFT, which in a few left the potential's cell as it was.", "In our tests the cohesive energies of 22 transition metals missed by 0.4 eV per atom on average, and a compound carries its elements' errors in proportion.", "A label such as S1 counts that element's sites, in the structure's order.", "The formation energy is relative to fcc Ag, rhombohedral Sb and orthorhombic S₈.", "r²SCAN puts Cu's and Ag's filled d levels too high, so such a compound's gap is typically 0.6 to 1.1 eV too narrow, and can close."], "structure": {"cell": {"a": 5.667, "b": 5.777, "c": 12.194, "beta": 116.35}, "sites": [["Ag", "4g", 0.1257, 0.2238, 0.1271], ["Sb", "4g", 0.3909, 0.2622, 0.8772], ["S", "4g", 0.1754, 0.2365, 0.6244], ["S", "4g", 0.3606, 0.3137, 0.3703]], "relaxed_in": "r²SCAN", "before_relaxation": {"source": "a calculated one from the Alexandria database", "space_group": "P2/c", "cell": {"a": 5.567, "b": 5.794, "c": 12.335, "beta": 115.44}, "sites": [["Ag", "4g", 0.1209, 0.2131, 0.128], ["Sb", "4g", 0.3867, 0.2676, 0.8758], ["S", "4g", 0.1636, 0.2417, 0.6272], ["S", "4g", 0.3671, 0.3033, 0.3728]]}}, "values": {"formation_energy_eV_per_atom": -0.232, "energy_above_hull_meV_per_atom": 32, "cohesive_energy_eV_per_atom": 3.06, "band_gap_eV": 0.88, "gap_is_direct": false, "least_direct_gap_eV": 0.93, "density_g_per_cm3": 5.45, "volume_Å3_per_atom": 22.36, "magnetic_order": "none", "formation_energy_with_spin_orbit_eV_per_atom": -0.225, "band_gap_with_spin_orbit_eV": 0.85, "least_direct_gap_with_spin_orbit_eV": 0.9, "dimensions_of_bonding": 3, "is_polar": false, "nearest_neighbours_Å": {"Sb–S": 2.45, "Ag–S": 2.68}, "neighbours": {"Ag": "6 S at 2.68 to 3.13 Å [AgS₆ octahedron, uneven bonds, angles 74 to 107°]", "Sb": "6 S (2 at 2.45 to 2.47, 2 at 2.77 to 2.78 and 2 at 3.20 to 3.33 Å, the nearest two 97° apart)", "S1": "3 Sb (1 at 2.47, 1 at 2.77 and 1 at 3.20 Å) and 3 Ag (1 at 2.68, 1 at 2.77 and 1 at 3.13 Å)", "S2": "3 Sb (1 at 2.45, 1 at 2.78 and 1 at 3.33 Å) and 3 Ag (1 at 2.71, 1 at 2.82 and 1 at 2.94 Å)"}, "shortest_distances_of_other_pairs_Å": {"Ag–Ag": 3.79, "Sb–Sb": 3.81, "Ag–Sb": 3.92}, "lowest_mixture_of_other_formulas": [{"formula": "Ag3SbS3", "space_group": "P2_1/c", "share_of_atoms": 0.583, "formation_energy_eV_per_atom": -0.218, "structure_is_from": "the Materials Project"}, {"formula": "Sb2S3", "space_group": "Pnma", "share_of_atoms": 0.417, "formation_energy_eV_per_atom": -0.304, "structure_is_from": "the Materials Project"}], "energy_above_that_mixture_meV_per_atom": 22}, "measured": ["Measured on AgSbS2 (phase not stated): band gap 1.73 eV.", "Measured on AgSbS2 (miargyrite, monoclinic, Cc): band gap 1.72 eV (powder, diffuse reflectance spectroscopy).", "Measured on AgSbS2 (miargyrite, C2/c): density 5.25 g/cm³.", "Measured on AgSbS2 (phase not stated): density 5.2 g/cm³.", "Measured on AgSbS2 (miargyrite, C2/c): density 5.25 g/cm³ (specific gravity of mineral).", "Measured on AgSbS2 (phase not stated): formation enthalpy -103 kJ/mol, or -0.267 eV/atom (298 K, EMF).", "Measured on AgSbS2 (phase not stated): formation enthalpy -103 kJ/mol (298 K, EMF).", "Measured on AgSbS2 (C2/c): volume 23.17 Å³/atom (diffraction)."], "notes_on_the_results": {"notes": ["Through its 6 S, Ag shares edges with 4 Ag and 8 Sb, and corners with 4 Ag (Ag–S–Ag 159 to 168°) and 2 Sb. Through its 6 S, Sb shares edges with 8 Ag and 4 Sb, and corners with 2 Ag and 4 Sb (Sb–S–Sb 174°).", "The crystal lies 32 meV per atom above another structure of this formula, a measured one (COD 9002733) in space group C2/c. That structure has a formation energy of −0.264 eV per atom and 24.3 Å³ per atom, and is listed with 16 atoms in its primitive cell. On its own mesh of k-points, that structure's gap is 1.7 eV in r²SCAN.", "No moments survive from a start with parallel spins.", "The band gap is indirect, from a point near k = (0.42, 0.5, −0.41) to a point near k = (0.46, 0.5, −0.6). At their nearest, the two edges' k-points lie 0.10 Å⁻¹ apart. The least direct gap lies at a point near k = (0.46, 0.5, −0.52). Here k is in the reciprocal axes of the conventional cell."]}, "run_times": {"relaxation_and_ground_state": ["The learned potential PET-MAD, first guess at the structure, which DFT may not use (16 atoms): 15 s on 4 vCPUs (Intel Xeon).", "r²SCAN single point, 2 runs (16 atoms): 7 s (18 k-points) and 16 s (36 k-points, spin-polarised) on 4 vCPUs (Intel Xeon).", "r²SCAN single point (16 atoms, 120 k-points): 5 s on 16 vCPUs (AMD EPYC).", "r²SCAN relaxation (16 atoms, 36 k-points, 8 steps): 13 s on 16 vCPUs (AMD EPYC).", "r²SCAN single point with band energies, 3 runs (16 atoms, 36 k-points): from 9 s (bands at 38 k-points) to 12 s (bands at 74 k-points) on 16 vCPUs (Intel Xeon), summing to 30 s.", "r²SCAN single point with band energies, 2 runs (16 atoms, 36 k-points): 15 s (bands at 26 k-points) and 27 s (bands at 11 k-points) on 4 vCPUs (Intel Xeon).", "r²SCAN+SOC single point with band energies (16 atoms, 18 k-points, bands at 16 k-points): 12 s on 16 vCPUs (Intel Xeon).", "Together these used 21 vCPU-minutes."]}}